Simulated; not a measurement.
{"formula": "Ca2IrO4", "space_group": "I4_1/acd", "property": "orbital make-up of the electronic states", "method": {"name": "r²SCAN, with Löwdin's projections of the states", "program": "our DFT code", "known_error": "In our tests on 61 crystals, our DFT code and VASP agreed within 0.05 eV on a centre and 1 point on a share nine times in ten, but another choice of orbitals often changes a share by 10 to 60% of itself, and typically moves a centre by 0.1 eV, or by 0.3 for an early metal's d and 0.7 for a metal's p."}, "notes": ["Our DFT code projects the states on free atoms' orbitals, made orthogonal by Löwdin's method, and our own script averages over energy, so counts and shares are approximate.", "A shell's centre is the mean energy of the middle 80% of its filled states, over all its element's atoms, and its marks are the means around their 10% and 90% points. Its count includes its share of the bonds, so a formally empty shell has one too.", "What a shell has below the lowest energy that is counted, as in the 2s bands of N, O and F, is left out, so its count can be short.", "Energies are from the Fermi level, and states are counted down to −12 eV. A shell may have gaps between its marks, so its centre is a mean and needn't be a level. Weight in a distant band can pull a mark far out, and the centre too.", "Densities of states are of both spins, and are converged to about 5%, except beside narrow peaks and in dips. Those at the Fermi level are averaged over about 0.1 eV, so beside a steep edge they take in its tail.", "The rest of the states lies in shells that aren't named, such as most elements' outer s, or in no orbital, as between the atoms. Most metals' empty p shells aren't projected on, so their neighbours' counts and shares take in part of that weight.", "The empty d shell of Ca is projected on for the shares, and not for the counts.", "The d shell of Ca is wide enough to take in part of the neighbours' states, so its weight at the Fermi level can be too high.", "These states are calculated without spin–orbit coupling, which would split Ir 5d.", "The remaining notes are on the crystal's structure and ground state.", "Without a U, r²SCAN can turn an insulating oxide or halide with moments into a metal.", "The magnetic orders were compared without spin–orbit coupling, which is strong on Ir, and can change which is lowest.", "r²SCAN can give a metal moments that are too large, or that the real one lacks, and can choose the wrong order."], "caution": "The crystal's structure or ground state is in some doubt; see the notes after the results.", "values": {"filled_shells": {"Ir 5d": {"electrons_per_atom": 6.7, "centre_eV": -3.72, "lower_mark_eV": -7.4, "upper_mark_eV": -0.3}, "O 2p": {"electrons_per_atom": 5.1, "centre_eV": -4.08, "lower_mark_eV": -6.9, "upper_mark_eV": -1.7}}, "states_at_the_fermi_level_per_eV_per_atom": 0.31, "mean_states_per_eV_per_atom_in_ranges_from_the_fermi_level": {"−1.5 to 0 eV": 0.46, "−0.3 to 0 eV": 0.56, "0 to 0.3 eV": 0.18, "0 to 1.5 eV": 0.095}, "shares_at_the_fermi_level_percent": {"Ir 5d": 60, "O 2p": 34, "Ca 3d": 3, "the rest": 3}, "states_at_the_fermi_level_per_eV_per_atom_of_its_element": {"Ca 3d": 0.03, "Ir 5d": 1.32, "O 2p": 0.19}}, "structure": {"origin_choice": 2, "cell": {"a": 5.34, "c": 24.76}, "sites": [["Ca", "16d", 0, 0.25, 0.0491], ["Ir", "8a", 0, 0.25, 0.375], ["O", "16d", 0, 0.25, 0.2923], ["O", "16f", 0.1775, 0.4275, 0.125]], "relaxed_in": "r²SCAN", "starting_structure": "a guess, made by putting other elements into another crystal's structure, and relaxing or resizing it with learned potentials"}, "ground_state": {"method": "r²SCAN", "program": "our DFT code", "energy_above_hull_meV_per_atom": 75, "magnetic_order": "ferromagnetic", "kind_of_order_is_decided_in_this_method": false}, "notes_on_the_results": {"notes": ["Within 1.5 eV of the Fermi level the density of states, per eV and atom and averaged over about 0.1 eV, is highest (0.79) at −0.55 eV. It stays above half of that from −0.78 to −0.03 eV. Within 1.5 eV of the Fermi level it is lowest (0.000) at +1.45 eV.", "The remaining notes are on the crystal's structure and ground state.", "Another structure of this formula, one from OQMD in space group Cmmm, lies 39 meV per atom below the crystal.", "Another structure of this formula, one from the Materials Project in space group P-62m, lies 32 meV per atom below the crystal.", "The magnetic order is undecided, since the lowest states are too close to rank with confidence.", "The Ir ions lie on a symmetry axis and, by a rough count from the net moment, may have their d level partly filled. Uniform strains that split it led to no clearly lower state, but no run started from a Jahn–Teller distortion that alternates from ion to ion. So r²SCAN could have missed a gap that needs such a distortion, or an order of the orbitals or charges.", "The ground state's Fermi level lies about 0.8 eV below a gap of about 1.3 eV, with 4 holes between them for every 28 atoms.", "Spin–orbit coupling takes the ground state's density of states at the Fermi level from 0.31 to 0.22 per eV per atom.", "Spin–orbit coupling takes the ground state's largest spin moment from 0.42 to 0.06 μB."]}, "run_times": {"this_property": ["Our DFT code, r²SCAN single point with density of states, 2 runs (28 atoms, 7×7×7 k-mesh, 13×13×13 k-mesh for the density of states, spin-polarised): 2.0 to 2.7 min each on 16 vCPUs (AMD EPYC).", "Of these, the runs added for the analysis of the shells (methods run: r²SCAN) used 43 vCPU-minutes.", "Of these, the runs added for the analysis of the Fermi level (methods run: r²SCAN) used 31 vCPU-minutes.", "A calculation may also rest on runs that weren't added for it."]}}